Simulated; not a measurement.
{"formula": "Gd3ReO7", "space_group": "Cmcm", "property": "a calculation that gave no result", "of": {"calculation": "magnetocrystalline anisotropy", "settings": {"functional": "r2SCAN", "self-consistent": true}}, "method": {"name": "magnetocrystalline anisotropy, for the crystal as relaxed in r²SCAN", "program": "dft"}, "notes": ["The remaining notes are on the crystal's structure and ground state.", "The magnetic orders were compared without spin–orbit coupling, which is strong on Re, and can change which is lowest.", "r²SCAN can choose the wrong magnetic order, or give one to a crystal that really has none."], "caution": "The crystal's structure or ground state is in some doubt; see the notes after the results.", "structure": {"cell": {"a": 10.603, "b": 7.307, "c": 7.51}, "sites": [["Gd", "4a", 0, 0, 0], ["Gd", "8g", 0.2237, 0.2976, 0.25], ["Re", "4b", 0, 0.5, 0], ["O", "4c", 0, 0.4163, 0.25], ["O", "8g", 0.1318, 0.0223, 0.25], ["O", "16h", 0.1276, 0.3118, 0.5376]], "relaxed_in": "r²SCAN", "starting_structure": "a measured one from the Crystallography Open Database"}, "ground_state": {"method": "r²SCAN", "program": "dft", "energy_above_hull_meV_per_atom": 30, "magnetic_order": "antiferromagnetic", "kind_of_order_is_decided_in_this_method": false}, "notes_on_the_results": {"notes": ["The anisotropy is not settled, since the spins' response to spin–orbit coupling comes out unstable. An unstable response may be the method's fault, or the calculated collinear order may be no minimum.", "The remaining notes are on the crystal's structure and ground state.", "The magnetic order is undecided, since the lowest states are too close to rank with confidence.", "The gap depends on the order: in r²SCAN and on the same k-points, another state, with a net moment of 7.0 μB per formula unit, has a gap that is 0.06 eV narrower.", "Without a U, the gap in r²SCAN of a compound with moments on an open d shell can be several times too narrow."]}, "run_times": {"this_calculation": ["r²SCAN single point with force-theorem magnetic anisotropy, stopped by an error, 3 runs (22 atoms, 64 k-points, spin-polarised): 2.1 to 4.3 min each on 16 vCPUs (AMD EPYC), summing to 8.8 min."]}}